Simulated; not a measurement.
{"series": "Hf on Sn in Zn₂SnO₄", "what_changes": "the dopant's concentration, and with it the shape of its ordered array", "about": "These values are gathered from the members' own records, and the series may have further members that aren't given here. A pair of members is compared in the methods that have both. The methods disagree on it if two put it in opposite orders, each by more than any stated margin, and it's otherwise too close to tell if one is within that margin. Signs are counted likewise. A percentage is null where the mean size is within the margin. Agreement between methods doesn't show that they're right.", "quantities": [{"quantity": "free electrons for each dopant, with holes negative", "methods_and_checks": ["Plane-wave PAW calculations in VASP 6.6.1 (our patched build) of ordered supercells with the undoped lattice, on r²SCAN's structures (with rVV10 in a layered host), with no spin–orbit coupling. Our own script unfolds their bands onto the host's."], "members": [{"member": "6.25% of the Sn sites (7.7×10²⁰ cm⁻³)", "r²SCAN": 0.0, "TASK": 0.0, "LAK": 0.0}, {"member": "12.5% of the Sn sites (1.5×10²¹ cm⁻³)", "HSE06": 0.0, "r²SCAN": 0.0, "TASK": 0.0, "LAK": 0.0}, {"member": "25% of the Sn sites (3.1×10²¹ cm⁻³)", "HSE06": 0.0, "r²SCAN": 0.0, "TASK": 0.0, "LAK": 0.0}], "agreement": {"margin": 0.15, "all methods": {"on_each_member's_sign": {"agree": 0, "disagree": 0, "too_close_to_tell": 3}, "on_each_pair's_order": {"agree": 0, "disagree": 0, "too_close_to_tell": 3}}, "TASK against r²SCAN": {"on_each_member's_sign": {"agree": 0, "disagree": 0, "too_close_to_tell": 3}, "on_each_pair's_order": {"agree": 0, "disagree": 0, "too_close_to_tell": 3}, "mean_difference": 0.0, "mean_absolute_difference_as_percent_of_the_mean_size": null, "mean_absolute_difference_in_changes_between_members_as_percent_of_their_mean_size": null}, "LAK against r²SCAN": {"on_each_member's_sign": {"agree": 0, "disagree": 0, "too_close_to_tell": 3}, "on_each_pair's_order": {"agree": 0, "disagree": 0, "too_close_to_tell": 3}, "mean_difference": 0.0, "mean_absolute_difference_as_percent_of_the_mean_size": null, "mean_absolute_difference_in_changes_between_members_as_percent_of_their_mean_size": null}, "HSE06 against r²SCAN": {"on_each_member's_sign": {"agree": 0, "disagree": 0, "too_close_to_tell": 2}, "on_each_pair's_order": {"agree": 0, "disagree": 0, "too_close_to_tell": 1}, "mean_difference": 0.0, "mean_absolute_difference_as_percent_of_the_mean_size": null, "mean_absolute_difference_in_changes_between_members_as_percent_of_their_mean_size": null}}}, {"quantity": "the gap between the cell's own filled and empty bands, at the undoped lattice, in eV", "methods_and_checks": ["Plane-wave PAW calculations in VASP 6.6.1 (our patched build) of ordered supercells with the undoped lattice, on r²SCAN's structures (with rVV10 in a layered host), with no spin–orbit coupling. Our own script unfolds their bands onto the host's. It's over the k-points that were run, and counts the dopant's own bands. It's negative where they overlap, and isn't given where the carriers are clearly free or a band is partly filled."], "members": [{"member": "6.25% of the Sn sites (7.7×10²⁰ cm⁻³)", "r²SCAN": 2.078, "TASK": 2.97, "LAK": 2.337}, {"member": "12.5% of the Sn sites (1.5×10²¹ cm⁻³)", "HSE06": 3.358, "r²SCAN": 2.153, "TASK": 3.05, "LAK": 2.406}, {"member": "25% of the Sn sites (3.1×10²¹ cm⁻³)", "HSE06": 3.497, "r²SCAN": 2.287, "TASK": 3.194, "LAK": 2.541}], "agreement": {"margin": 0.01, "all methods": {"on_each_member's_sign": {"agree": 3, "disagree": 0}, "on_each_pair's_order": {"agree": 3, "disagree": 0}}, "TASK against r²SCAN": {"on_each_member's_sign": {"agree": 3, "disagree": 0}, "on_each_pair's_order": {"agree": 3, "disagree": 0}, "mean_difference": 0.899, "mean_absolute_difference_as_percent_of_the_mean_size": 41.4, "mean_absolute_difference_in_changes_between_members_as_percent_of_their_mean_size": 7.2}, "LAK against r²SCAN": {"on_each_member's_sign": {"agree": 3, "disagree": 0}, "on_each_pair's_order": {"agree": 3, "disagree": 0}, "mean_difference": 0.255, "mean_absolute_difference_as_percent_of_the_mean_size": 11.8, "mean_absolute_difference_in_changes_between_members_as_percent_of_their_mean_size": 2.9}, "HSE06 against r²SCAN": {"on_each_member's_sign": {"agree": 2, "disagree": 0}, "on_each_pair's_order": {"agree": 1, "disagree": 0}, "mean_difference": 1.21, "mean_absolute_difference_as_percent_of_the_mean_size": 54.4, "mean_absolute_difference_in_changes_between_members_as_percent_of_their_mean_size": 3.7}}}, {"quantity": "the change in the gap between the host's band edges, at the undoped lattice, in eV", "methods_and_checks": ["Plane-wave PAW calculations in VASP 6.6.1 (our patched build) of ordered supercells with the undoped lattice, on r²SCAN's structures (with rVV10 in a layered host), with no spin–orbit coupling. Our own script unfolds their bands onto the host's. None of these functionals has the carriers' dynamical screening, which narrows a real doped crystal's gap, and only the hybrid has part of their exchange. The gap's narrowing by carriers missed our check: for Si in β-Ga₂O₃ and Zn in GaAs, HSE06 gave only about 12% of that inferred from measurements, and the meta-GGAs about 5%. It missed our check on the differences between one host's dopants. The array's shape matters. For 147 dopants in two shapes of cell, scaled to one concentration, r²SCAN's change of gap differed by a median of 0.012 eV (28% of it), and for one in ten by over 0.04 eV, or more than its own size. The edges are the host's own, at 0.56 of the way from Γ to Z and at Γ, and each is the mean of any states that the dopant splits, at one k-point of the cell. Its own states, a split-off one or another valley may lie further into the gap."], "members": [{"member": "6.25% of the Sn sites (7.7×10²⁰ cm⁻³)", "r²SCAN": 0.079, "TASK": 0.084, "LAK": 0.076}, {"member": "12.5% of the Sn sites (1.5×10²¹ cm⁻³)", "HSE06": 0.158, "r²SCAN": 0.162, "TASK": 0.171, "LAK": 0.157}, {"member": "25% of the Sn sites (3.1×10²¹ cm⁻³)", "HSE06": 0.298, "r²SCAN": 0.308, "TASK": 0.328, "LAK": 0.3}], "agreement": {"margin": 0.01, "all methods": {"on_each_member's_sign": {"agree": 3, "disagree": 0}, "on_each_pair's_order": {"agree": 3, "disagree": 0}}, "TASK against r²SCAN": {"on_each_member's_sign": {"agree": 3, "disagree": 0}, "on_each_pair's_order": {"agree": 3, "disagree": 0}, "mean_difference": 0.0113, "mean_absolute_difference_as_percent_of_the_mean_size": 6.2, "mean_absolute_difference_in_changes_between_members_as_percent_of_their_mean_size": 6.6}, "LAK against r²SCAN": {"on_each_member's_sign": {"agree": 3, "disagree": 0}, "on_each_pair's_order": {"agree": 3, "disagree": 0}, "mean_difference": -0.00533, "mean_absolute_difference_as_percent_of_the_mean_size": 2.9, "mean_absolute_difference_in_changes_between_members_as_percent_of_their_mean_size": 2.2}, "HSE06 against r²SCAN": {"on_each_member's_sign": {"agree": 2, "disagree": 0}, "on_each_pair's_order": {"agree": 1, "disagree": 0}, "mean_difference": -0.007, "mean_absolute_difference_as_percent_of_the_mean_size": 3.0, "mean_absolute_difference_in_changes_between_members_as_percent_of_their_mean_size": 4.1}}}, {"quantity": "the change in the gap once the lattice is free, in eV", "methods_and_checks": ["Plane-wave PAW calculations in VASP 6.6.1 (our patched build) of ordered supercells with the undoped lattice, on r²SCAN's structures (with rVV10 in a layered host), with no spin–orbit coupling. Our own script unfolds their bands onto the host's. None of these functionals has the carriers' dynamical screening, which narrows a real doped crystal's gap, and only the hybrid has part of their exchange. The gap's narrowing by carriers missed our check: for Si in β-Ga₂O₃ and Zn in GaAs, HSE06 gave only about 12% of that inferred from measurements, and the meta-GGAs about 5%. It missed our check on the differences between one host's dopants. The array's shape matters. For 147 dopants in two shapes of cell, scaled to one concentration, r²SCAN's change of gap differed by a median of 0.012 eV (28% of it), and for one in ten by over 0.04 eV, or more than its own size. The edges are the host's own, at 0.56 of the way from Γ to Z and at Γ, and each is the mean of any states that the dopant splits, at one k-point of the cell. Its own states, a split-off one or another valley may lie further into the gap. To that is added the undoped host's change of gap, in r²SCAN, under the strain that would free the doped cell."], "members": [{"member": "6.25% of the Sn sites (7.7×10²⁰ cm⁻³)", "r²SCAN": 0.078, "TASK": 0.083, "LAK": 0.076}, {"member": "12.5% of the Sn sites (1.5×10²¹ cm⁻³)", "HSE06": 0.156, "r²SCAN": 0.16, "TASK": 0.169, "LAK": 0.155}, {"member": "25% of the Sn sites (3.1×10²¹ cm⁻³)", "HSE06": 0.296, "r²SCAN": 0.306, "TASK": 0.326, "LAK": 0.298}], "agreement": {"margin": 0.01, "all methods": {"on_each_member's_sign": {"agree": 3, "disagree": 0}, "on_each_pair's_order": {"agree": 3, "disagree": 0}}, "TASK against r²SCAN": {"on_each_member's_sign": {"agree": 3, "disagree": 0}, "on_each_pair's_order": {"agree": 3, "disagree": 0}, "mean_difference": 0.0113, "mean_absolute_difference_as_percent_of_the_mean_size": 6.3, "mean_absolute_difference_in_changes_between_members_as_percent_of_their_mean_size": 6.6}, "LAK against r²SCAN": {"on_each_member's_sign": {"agree": 3, "disagree": 0}, "on_each_pair's_order": {"agree": 3, "disagree": 0}, "mean_difference": -0.005, "mean_absolute_difference_as_percent_of_the_mean_size": 2.8, "mean_absolute_difference_in_changes_between_members_as_percent_of_their_mean_size": 2.6}, "HSE06 against r²SCAN": {"on_each_member's_sign": {"agree": 2, "disagree": 0}, "on_each_pair's_order": {"agree": 1, "disagree": 0}, "mean_difference": -0.007, "mean_absolute_difference_as_percent_of_the_mean_size": 3.0, "mean_absolute_difference_in_changes_between_members_as_percent_of_their_mean_size": 4.1}}}, {"quantity": "the lattice's mean linear strain over the dopants' density, in Å³", "methods_and_checks": ["r²SCAN in VASP 6.6.1 (our patched build): the stress of an ordered supercell, relaxed at the undoped lattice, over the host's stiffness. Against measured lattices, for 17 dopants in Si, Ge, diamond, GaAs, GaSb and two oxides, the median error in the strain over the dopants' density was 0.25 Å³, or 9%, with every sign right, which passed our check. In those oxides, Nb's in SrTiO₃ was 1% too large, and Sn's in In₂O₃ 37% too small. It has no layered host."], "members": [{"member": "6.25% of the Sn sites (7.7×10²⁰ cm⁻³)", "r²SCAN": 0.15}, {"member": "12.5% of the Sn sites (1.5×10²¹ cm⁻³)", "r²SCAN": 0.16}, {"member": "25% of the Sn sites (3.1×10²¹ cm⁻³)", "r²SCAN": 0.16}]}]}